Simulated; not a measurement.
{"formula": "Cs3RbAg2P2", "space_group": "Pm", "property": "effective masses", "method": {"name": "r²SCAN+rVV10 without spin–orbit coupling or phonons, as the bare bands' conductivity masses, averaged over each edge's carriers at 300 K", "program": "The DFT code and BoltzTraP2 26.3.1", "known_error": "In our tests against HSE06 with spin–orbit coupling, r²SCAN's mean masses were 8% off for the electrons of 12 semiconductors and 13% off for the holes of nine, which were mostly too light."}, "notes": ["A carrier's mass is the harmonic mean over directions.", "The distance to the next band is the least at one k-point, among the states within 0.1 eV of the edge.", "Coordinates of k are in the reciprocal axes of the conventional cell.", "The remaining notes are on the crystal's structure and ground state.", "The gap in r²SCAN+rVV10 is typically 20 to 30% too narrow, by our tests."], "caution": "Some of these results are doubtful; see the notes after them.", "values": {"electron_mass_mₑ": 0.41, "electron_masses_by_direction_mₑ": {"along b": 0.32, "at 3° from [101]": 0.43, "at 5° from [10−1]": 0.53}, "electron_density_of_states_mass_mₑ": 0.46, "effective_density_of_conduction_states_at_300_K_per_cm3": 7.9e+18, "conduction_bottom_at": "zone-boundary point k = (0, 0, 0.5)", "distance_to_the_next_conduction_band_eV": 0.57, "hole_mass_mₑ": 1.8, "hole_masses_by_direction_mₑ": {"at 4° from [10−1]": 1.1, "along b": 2.4, "at 2° from [101]": 3.1}, "hole_density_of_states_mass_mₑ": 1.7, "effective_density_of_valence_states_at_300_K_per_cm3": 5.7e+19, "valence_top_at": "Γ", "distance_to_the_next_valence_band_eV": 0.45}, "structure": {"cell": {"a": 6.559, "b": 6.195, "c": 6.805, "beta": 107.27}, "sites": [["Cs", "1a", 0, 0, 0], ["Cs", "1a", 0.3512, 0, 0.6648], ["Cs", "1b", 0.0769, 0.5, 0.3678], ["Rb", "1b", 0.7322, 0.5, 0.6996], ["Ag", "2c", 0.5405, 0.2493, 0.1881], ["P", "1a", 0.7745, 0, 0.4308], ["P", "1b", 0.316, 0.5, 0.9397]], "relaxed_in": "r²SCAN+rVV10", "starting_structure": "a calculated one from the Open Quantum Materials Database"}, "ground_state": {"method": "r²SCAN+rVV10", "program": "dft", "energy_above_hull_meV_per_atom": 5, "magnetic_order": "none"}, "notes_on_the_results": {"notes": ["HSE06 puts the conduction bottom at Γ, so the electrons' masses may differ from these."]}, "run_times": {"this_property": ["r²SCAN+rVV10 single point with band energies, 6 runs (8 atoms, 36 k-points): from 8 s (bands at 160 k-points) to 34 s (bands at 320 k-points) on 16 vCPUs, summing to 1.9 min.", "BoltzTraP2, band interpolation and Boltzmann transport (8 atoms, 3 bands, 725 irreducible k-points): 23 s on 4 vCPUs (AMD EPYC).", "Together these used 32 vCPU-minutes."]}}